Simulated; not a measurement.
{"formula": "Lu5Sn3", "space_group": "P6_3/mcm", "property": "optical response and colour of a metal", "method": {"name": "r²SCAN", "program": "dft", "known_error": "In our tests on 21 metals, its reflectance near 633 nm missed the measured one by 4 percentage points in the median, but by 19 to 28 in copper, TiN and AuAl₂, and in an earlier test by 38 in VN."}, "notes": ["The spectrum is that of independent particles, without local fields or spin–orbit coupling. The free electrons' damping isn't calculated, but taken as 0.1 eV. The transitions between bands are smeared by 0.1 eV, and their lifetimes, which would smooth peaks and dips, are left out.", "A reflectance is a flat surface's at normal incidence, and the colour is that of its mirror reflection in daylight. They and ε are means over polarisations. The film is free-standing and has that mean ε, and the sunlight is AM1.5G. The sphere is far smaller than the wavelength, and a value for a range is a mean over photon energy.", "The lowest plasmon is taken as the first energy at which ε₁ rises through zero with an ε₂ under 2, or under 5 if that zero is sharp. The strongest peak of energy loss can lie far higher. Over 8 eV ε₁ often grazes zero, so the plasmon can be many eV wide, and another zero could have counted. Its energy hasn't been tested against measurement."], "structure": {"cell": {"a": 8.717, "c": 6.356}, "sites": [["Lu", "4d", "1/3", "2/3", 0], ["Lu", "6g", 0.2374, 0, 0.25], ["Sn", "6g", 0.6054, 0, 0.25]], "relaxed_in": "r²SCAN", "starting_structure": "a calculated one from the Materials Project"}, "values": {"unscreened_plasma_energy_of_free_electrons_eV": 2.0, "least_unscreened_plasma_energy_over_polarisations_eV": 1.94, "polarisation_of_plasmon_and_onset": "none, as they are those of the mean ε", "lowest_plasmon_eV": 14.39, "interband_onset_eV": null, "reflectance_percent": {"450 nm": 51, "550 nm": 54, "633 nm": 53, "650 nm": 52}, "permittivity_at_633_nm": {"ε1": 7.5, "ε2": 23}, "interband_ε2": {"0.5 eV": 25, "0.75 eV": 21, "1 eV": 23, "1.25 eV": 20, "1.5 eV": 17, "2 eV": 23, "3 eV": 12, "5 eV": 8.0}, "colour_CIELAB": {"L*": 78, "a*": -1, "b*": 3, "C*": 3}, "sunlight_absorbed_by_an_opaque_piece_percent": 50, "daylight_through_a_10_nm_film_percent": 21, "width_of_hyperbolic_range_eV": 0.0, "absorption_of_a_small_sphere_in_water_um2_per_um3": {"400 to 700 nm": 15, "700 to 1350 nm": 4.5}, "mean_interband_ε2_from_800_to_2500_nm": 21}, "ground_state": {"method": "r²SCAN", "program": "dft", "energy_above_hull_meV_per_atom": 0, "magnetic_order": "none"}, "notes_on_the_results": {"notes": ["The free electrons' plasma energy is 2.00 eV (1.9 across c and 2.1 along c). The mean ε₁ first rises through zero at 0.45 eV, but with an ε₂ of 31 that is too damped to count as a plasmon. The lowest zero that is sharp, or has little loss, is the plasmon at 14.39 eV.", "Up to 8 eV, the mean ε₂ of the transitions between bands has local peaks of 23 at 2.0 eV and 10 at 5.6 eV. It is already over 1 at 0.3 eV, the lowest energy that is looked at, so no onset is given. A clear window, in which it stays under 1 just above the plasmon, is looked for only where the plasmon lies under 5 eV.", "The absorption of a small sphere of it in water has no strong, clear peak between 0.5 and 5 eV, but rises to 55 μm² per μm³ by 5 eV. The sphere's plasmon needs ε₁ near −3.5 and a small ε₂.", "From 3.56 eV to 4.43 eV, ε₁ is negative for one polarisation and positive for another, and that is the widest of several such stretches. But to count as hyperbolic it has to be larger in size than ε₂ in both, and no such range is 0.05 eV wide. Within that stretch it comes nearest at 3.80 eV, where ε is 1.5 + 8.2i across c and −1.8 + 9.3i along c."]}, "run_times": {"this_property": ["r²SCAN single point with independent-particle optics (16 atoms, 175 k-points, 334 bands, k·p interpolation between the k-points): 4.7 min on 4 vCPUs (AMD EPYC)."]}}